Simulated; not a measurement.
{"formula": "Tl2UO2S2", "space_group": "C2/m", "property": "band gap", "method": {"name": "HSE06, without phonons or spin–orbit coupling, but for the values that name the coupling", "program": "dft", "known_error": "In our three tests on gaps that end in an empty f level, HSE06 without spin–orbit coupling lay 0 to 1.1 eV above the measured optical gap."}, "notes": ["The change that spin–orbit coupling makes to the gap is from HSE06 made self-consistent with it.", "Coordinates of k are in the reciprocal axes of the conventional cell."], "values": {"band_gap_eV": 1.87, "gap_type": "indirect", "valence_top_at": "zone-boundary point k = (1, 0, 0)", "conduction_bottom_at": "zone-boundary point k = (0.5, 0.5, 0)", "least_direct_gap_eV": 2.16, "least_direct_gap_at": "zone-boundary point k = (1, 0, 0)", "band_gap_with_spin_orbit_eV": 1.54, "least_direct_gap_with_spin_orbit_eV": 2.01}, "structure": {"cell": {"a": 12.053, "b": 4.08, "c": 7.61, "beta": 120.61}, "sites": [["Tl", "4i", 0.1708, 0, 0.6734], ["U", "2a", 0, 0, 0], ["O", "4i", 0.1673, 0, 0.0607], ["S", "4i", 0.4417, 0, 0.7301]], "relaxed_in": "r²SCAN+rVV10", "starting_structure": "a calculated one from the Alexandria database"}, "ground_state": {"method": "r²SCAN+rVV10", "program": "dft", "energy_above_hull_meV_per_atom": 61, "band_gap_eV": 1.05, "band_gap_with_spin_orbit_eV": 0.72, "magnetic_order": "none"}, "run_times": {"this_property": ["HSE06 single point with band energies, 2 runs (7 atoms): 29 s (30 k-points, bands at 3 k-points) and 90 s (108 k-points, bands at 6 k-points) on 16 vCPUs (Intel Xeon).", "HSE06+SOC single point with band energies (7 atoms, 30 k-points, bands at 3 k-points): 2.4 min on 16 vCPUs (Intel Xeon).", "Together these used 70 vCPU-minutes."]}}